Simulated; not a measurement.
{"formula": "ZnTe", "space_group": "P6_3mc", "property": "point defect", "of": {"defect": "N on Te's site", "site": ["Te", "2b", "1/3", "2/3", 0.4687]}, "method": {"name": "r²SCAN+rVV10 supercell at one k-point, searched from several starting structures in PBEsol, corrected for its size, and set against HSE06's band edges", "program": "VASP 6.6.1, with our DFT code for the band edges and the permittivity, and pydefect 0.10.1 for the correction", "known_error": "Twenty-four acceptors' levels were 0.26 eV from measured ones on average, and mostly too deep; formation energies were 0.5 eV off for Schottky and Frenkel pairs, nearly all in halides, and a like calculation of neutral oxygen vacancies was 0.8 eV off."}, "notes": ["Charges from +1 to −1 were calculated, in a supercell of 112 atoms whose images lie 11.4 Å apart. There, at one mean-value k-point, away from Γ, VASP relaxed twelve defect structures with PBEsol, and then, with r²SCAN+rVV10, the best at each charge that the defect held. A relaxation stops, often at its first step in the second functional, once it is predicted to gain under 4 meV more in the first or 8 meV in the second, and that gain is counted. One that runs out of steps may have up to 50 meV left. The size correction (after Kumagai and Oba) uses a static permittivity of 10.2 to 10.3 by axis. Of three sites it is on the one that is lowest at a charge of −1, by 0.01 and 0.03 eV in PBEsol. Its other charges were started only there, and on another site its levels may differ. Of the four sites that Te has, only three were calculated.", "N₂ is taken as no richer than at 1000 K and 1 bar, and all else is at 0 K.", "Only the nearest neighbours are listed, so longer bonds may be left out.", "The remaining notes are on the crystal's structure and ground state.", "A crystal with this formula and space group has been made, but this one began from another, predicted structure, and needn't have the same arrangement of atoms.", "The gap in r²SCAN+rVV10 is typically 20 to 30% too narrow, by our tests.", "With spin–orbit coupling a gap in r²SCAN+rVV10 is usually too narrow, so it needn't be nearer the real one than the gap without."], "caution": "Some of these results are doubtful; see the notes after them.", "structure": {"cell": {"a": 4.297, "c": 28.127}, "sites": [["Zn", "2a", 0, 0, 0], ["Zn", "2b", "1/3", "2/3", 0.1248], ["Zn", "2b", "1/3", "2/3", 0.3752], ["Zn", "2b", "1/3", "2/3", 0.7499], ["Te", "2a", 0, 0, 0.0936], ["Te", "2b", "1/3", "2/3", 0.2184], ["Te", "2b", "1/3", "2/3", 0.4687], ["Te", "2b", "1/3", "2/3", 0.8438]], "relaxed_in": "r²SCAN+rVV10", "starting_structure": "a guess, made by putting other elements into another crystal's structure, and relaxing or resizing it with learned potentials"}, "values": {"host_band_gap_eV": 2.33, "stable_charges": [0, -1], "transition_levels": [{"charges": "0/-1", "above_valence_band_eV": 0.08, "below_conduction_band_eV": 2.24, "kind": "shallow acceptor"}], "formation_energy_with_fermi_level_at_valence_band_top_eV": {"0": 2.55, "-1": 2.64}, "formation_energy_with_fermi_level_in_mid_gap_eV": 1.47, "growth_for_these_energies": {"favours_the_defect": "most", "chemical_potentials_from_elements_at_0_K_eV": {"N": -1.03, "Te": -1.06}, "in_equilibrium_with": ["N₂ gas at 1000 K and 1 bar", "elemental Zn"]}}, "ground_state": {"method": "r²SCAN+rVV10", "program": "our DFT code", "energy_above_hull_meV_per_atom": 0, "magnetic_order": "none"}, "notes_on_the_results": {"notes": ["Aligned by the mean electrostatic potential, HSE06's valence-band top lies 0.26 eV below r²SCAN+rVV10's, and its conduction-band bottom 0.22 eV above r²SCAN+rVV10's, whose gap is 1.85 eV with the supercell's settings. These values leave out spin–orbit coupling, which narrows the ground state's gap by 0.27 eV. Unless it is said below, a deep level stays put while those edges move, so its depth changes by that edge's shift.", "The level (0/−1) is shallow: no deeper state of its hole was found by a search that began in PBEsol, and a hydrogen-like model with a calculated band mass of 0.63 free-electron masses binds it by roughly 0.082 eV.", "At a charge of −1, it has 4 Zn at 1.98 Å, where Te had 4 Zn at 2.63 Å.", "With the Fermi level at the valence-band top, the formation energy is 3.89 eV at a charge of +1. By these runs that charge is never stable, and in a larger cell the defect may not keep it.", "Another form of this crystal is 1 meV per atom lower, so this one may be unstable to a distortion that this supercell can't hold."]}, "run_times": {"this_property": ["Our DFT code, r²SCAN single point, 2 runs (16 atoms): 14 s (27 k-points) and 42 s (162 k-points) on 4 vCPUs (AMD EPYC).", "Our DFT code, r²SCAN single point with band energies (16 atoms, 27 k-points, bands at 32 k-points): 18 s on 16 vCPUs (AMD EPYC).", "Our DFT code, r²SCAN single point with band energies (16 atoms, 27 k-points, bands at 3 k-points): 12 s on 4 vCPUs (AMD EPYC).", "Our DFT code, HSE06 single point with band energies (16 atoms, 27 k-points, bands at 1 k-point): 2.3 min on 16 vCPUs (Intel Xeon).", "Our DFT code, r²SCAN single point with band energies (16 atoms, 49 k-points, bands at 4 k-points): 15 s on 4 vCPUs (Intel Xeon).", "Our DFT code, r²SCAN DFPT Γ-point phonons, permittivity and Born charges with their ground state (16 atoms, 49 k-points, 200-point k-mesh for the density and further k-points of its own for the field's response): 2.6 min on 16 vCPUs (Intel Xeon).", "pydefect, finite-size charge corrections, 11 runs: 2 to 4 s each on 4 vCPUs (AMD EPYC), summing to 30 s.", "Its runs, timed or not, include those on the perfect crystal, and any on an element, but not those behind its hull of competing phases."]}}